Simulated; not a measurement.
{"formula": "Ag3MnBr2Cl6", "space_group": "P-1", "property": "orbital make-up of the electronic states", "method": {"name": "r²SCAN+U+rVV10 (U = 1.7 eV on Mn), with Löwdin's projections of the states", "program": "our DFT code", "known_error": "In our tests on eleven compounds of Cr to Ni, VASP's U, which acts on other orbitals than our DFT code's, gave the d states 1 to 9 points more of the valence edge, in one made the lowest empty state another band's, and moved the d states' centre up by up to 0.4 eV and the anion's p down by up to 0.6 in the five where those were compared, while another choice of orbitals often changes a share by 10 to 60% of itself."}, "notes": ["Our DFT code projects the states on free atoms' orbitals, made orthogonal by Löwdin's method, and our own script averages over energy, so counts and shares are approximate.", "A shell's centre is the mean energy of the middle 80% of its filled states, over all its element's atoms, and its marks are the means around their 10% and 90% points. Its count includes its share of the bonds, so a formally empty shell has one too.", "Energies are from the Fermi level, and states are counted down to −12 eV, or −17 for Br 4p and Cl 3p. A shell may have gaps between its marks, so its centre is a mean and needn't be a level. Weight in a distant band can pull a mark far out, and the centre too.", "The U lowers the filled states of the shell that it acts on and raises the empty ones, so these figures depend on its size.", "Densities of states are of both spins, and are converged to about 5%, except beside narrow peaks and in dips. Those at the Fermi level are averaged over about 0.1 eV, so beside a steep edge they take in its tail.", "The rest of the states lies in shells that aren't named, such as most elements' outer s, or in no orbital, as between the atoms. Most metals' empty p shells aren't projected on, so their neighbours' counts and shares take in part of that weight.", "These states are calculated without spin–orbit coupling, which would split Br 4p.", "The remaining notes are on the crystal's structure and ground state.", "r²SCAN+U+rVV10 can choose the wrong magnetic order, or give one to a crystal that really has none."], "caution": "The crystal's structure or ground state is in some doubt; see the notes after the results.", "structure": {"cell": {"a": 5.781, "b": 7.463, "c": 7.519, "alpha": 61.15, "beta": 88.18, "gamma": 88.11}, "sites": [["Ag", "1a", 0, 0, 0], ["Ag", "1b", 0, 0, 0.5], ["Ag", "1e", 0.5, 0.5, 0], ["Mn", "1g", 0, 0.5, 0.5], ["Br", "2i", 0.2852, 0.1508, 0.1837], ["Cl", "2i", 0.2232, 0.6641, 0.6287], ["Cl", "2i", 0.2407, 0.6684, 0.146], ["Cl", "2i", 0.2483, 0.2247, 0.6456]], "relaxed_in": "r²SCAN+U+rVV10 (U = 1.7 eV on Mn)", "starting_structure": "a calculated one from the Alexandria database"}, "values": {"filled_shells": {"Ag 4d": {"electrons_per_atom": 9.7, "centre_eV": -3.1, "lower_mark_eV": -4.6, "upper_mark_eV": -1.2}, "Mn 3d": {"electrons_per_atom": 5.1, "centre_eV": -4.31, "lower_mark_eV": -5.4, "upper_mark_eV": -2.1}, "Br 4p": {"electrons_per_atom": 5.4, "centre_eV": -2.3, "lower_mark_eV": -4.7, "upper_mark_eV": -0.6}, "Cl 3p": {"electrons_per_atom": 5.5, "centre_eV": -2.87, "lower_mark_eV": -4.9, "upper_mark_eV": -0.9}}, "states_at_the_fermi_level_per_eV_per_atom": 0.35, "mean_states_per_eV_per_atom_in_ranges_from_the_fermi_level": {"−1.5 to 0 eV": 0.86, "−0.3 to 0 eV": 0.49, "0 to 0.3 eV": 0.35, "0 to 1.5 eV": 0.17}, "shares_at_the_fermi_level_percent": {"Ag 4d": 33, "Cl 3p": 32, "Br 4p": 31, "Mn 3d": 1, "the rest": 2}, "states_at_the_fermi_level_per_eV_per_atom_of_its_element": {"Ag 4d": 0.46, "Mn 3d": 0.063, "Br 4p": 0.65, "Cl 3p": 0.22}}, "ground_state": {"method": "r²SCAN+U+rVV10", "program": "our DFT code", "energy_above_hull_meV_per_atom": 42, "magnetic_order": "ferromagnetic", "kind_of_order_is_decided_in_this_method": false}, "notes_on_the_results": {"notes": ["Within 1.5 eV of the Fermi level the density of states, per eV and atom and averaged over about 0.1 eV, is highest (1.57) at −1.25 eV. Within 1.5 eV of the Fermi level it is lowest (0.000) at the upper end of that range.", "The remaining notes are on the crystal's structure and ground state.", "The magnetic order is undecided, since an order that lay near or below parallel spins in rougher runs has no final run on this structure.", "The electrons with a U may settle in several states, and this is the lowest that a search found in this cell.", "The crystal comes out as a metal with its U, which suits insulators: a U favours moments, and an order of charges or orbitals that would open a gap can be missed.", "r²SCAN+U+rVV10 can leave a compound of trivalent Mn without a gap, and in another magnetic order, where the real one is an insulating antiferromagnet.", "The search for its ground state included starts in which octahedra of Mn had been given a Jahn–Teller distortion, and the lowest state came from those. Other distortions weren't searched for, so the crystal may be unstable against one.", "Its competing phases had fewer starts in their searches, so one with Mn may have a lower state too, which would raise the energy above the hull."]}, "run_times": {"this_property": ["Our DFT code, r²SCAN+U+rVV10 single point with density of states (24 atoms, 96 k-points, 704-point k-mesh for the density of states, spin-polarised): 8.9 min on 16 vCPUs (Intel Xeon)."]}}